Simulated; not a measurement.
{"material": "amorphous Zn₄₉In₃₉Al₁₂ oxide", "nominal_atomic_percent": {"Al": 5.32, "In": 17.29, "O": 55.65, "Zn": 21.73}, "how_its_cells_were_made": "The learned potential PET-MAD-S 1.6 cooled 6 melts of about 99 atoms (starting temperature 2900 to 3400 K) at 63 to 75 K/ps, with its pressure corrected to DFT's, to 45% of their starting temperature, and then to 300 K in a few ps. VASP, in r²SCAN+rVV10 without spin, then relaxed each glass's atoms and volume at 0 K. Springs kept the hot anions from pairing. So fast a quench leaves more disorder than a real glass has, and the composition may really crystallise or unmix.", "cell": "Number 2 of 6. One cell's values scatter about the glass's.", "atoms_in_the_cell": {"Al": 5, "In": 17, "O": 55, "Zn": 22}, "structure": {"method": "A learned potential's quench, last relaxed in r²SCAN+rVV10 by our DFT code.", "cubic_cell_side_angstrom": 10.939, "positions_angstrom": {"Al": [[2.28, 1.82, 10.74], [6.19, 7.56, 7.07], [3.3, 5.76, 2.78], [4.09, 8.83, 8.95], [9.11, 6.5, 6.81]], "In": [[2.34, 0.6, 4.26], [7.91, 9.45, 2.2], [8.35, 9.79, 6.3], [0.56, 0.22, 7.73], [1.18, 7.63, 8.36], [6.17, 0.74, 3.83], [7.49, 1.81, 0.9], [10.35, 0.48, 1.76], [5.33, 1.91, 9.49], [6.84, 6.86, 0.63], [3.75, 5.49, 7.9], [7.03, 4.52, 8.81], [4.75, 10.8, 1.09], [10.83, 9.45, 4.4], [1.69, 3.17, 7.55], [8.91, 6.89, 3.7], [3.26, 7.47, 0.42]], "O": [[3.16, 7.32, 9.21], [2.0, 5.52, 3.94], [1.96, 4.84, 8.85], [2.19, 5.84, 1.32], [0.17, 6.96, 10.11], [4.95, 6.33, 0.18], [3.89, 9.38, 10.64], [5.34, 8.11, 5.61], [4.49, 4.57, 2.33], [5.89, 5.8, 7.3], [0.94, 9.63, 9.09], [7.66, 10.72, 8.11], [6.36, 0.31, 10.71], [7.78, 3.64, 1.89], [9.39, 1.25, 0.02], [2.68, 2.63, 3.87], [7.61, 8.7, 0.21], [3.26, 4.0, 6.42], [7.6, 3.26, 7.07], [8.68, 8.95, 4.28], [2.13, 9.38, 4.7], [5.74, 8.43, 8.56], [3.41, 9.66, 7.58], [3.87, 7.44, 2.79], [1.46, 1.93, 9.2], [7.94, 7.82, 7.01], [5.88, 9.82, 2.74], [7.07, 7.22, 2.69], [4.39, 0.79, 5.01], [1.96, 1.18, 6.5], [0.28, 3.89, 6.16], [10.04, 1.83, 8.09], [0.31, 0.39, 3.62], [7.42, 0.45, 5.39], [10.4, 10.04, 6.37], [8.18, 0.6, 2.47], [9.82, 6.26, 1.87], [7.31, 2.64, 9.81], [2.56, 6.95, 6.71], [10.55, 4.14, 10.75], [8.49, 5.7, 5.33], [4.96, 4.08, 9.36], [5.07, 1.7, 7.5], [5.47, 1.83, 2.09], [1.16, 0.77, 0.62], [9.98, 9.35, 1.8], [10.75, 7.06, 6.88], [0.06, 7.38, 4.05], [1.6, 8.54, 1.19], [8.99, 5.22, 8.01], [3.18, 10.81, 2.41], [2.73, 3.33, 0.57], [3.8, 1.07, 10.51], [6.0, 3.32, 4.67], [7.94, 5.53, 10.47]], "Zn": [[5.54, 8.08, 3.69], [9.79, 5.71, 9.66], [3.42, 8.54, 5.93], [1.44, 4.83, 10.71], [6.94, 4.56, 5.75], [1.13, 6.54, 5.49], [4.31, 4.52, 0.21], [8.49, 1.18, 9.1], [6.2, 3.83, 2.86], [10.6, 8.02, 0.63], [2.62, 9.01, 2.84], [6.99, 9.65, 9.6], [6.85, 1.5, 6.82], [1.74, 10.01, 10.82], [1.63, 3.84, 4.82], [4.32, 2.76, 5.44], [9.54, 3.43, 6.96], [9.11, 4.64, 1.05], [0.71, 6.35, 2.52], [3.64, 2.69, 2.25], [3.82, 0.41, 6.89], [10.61, 2.4, 9.96]]}}, "density": {"method": "The volume that VASP's r²SCAN+rVV10 gave after the learned potential's quench.", "known_error": "It was 4% from the measured density (root mean square) in 45 oxide glasses and dense films.", "g_per_cm3": 5.59}, "thermal_conductivity": {"method": "Calculated by the harmonic theory of Allen and Feldman, in r²SCAN+rVV10 without spin, by our plane-wave PAW DFT code. That relaxed the cell's atoms again at its volume, to 0.003 eV/Å, and found its force constants by perturbation theory, at 500 eV and Γ. They were interpolated to 4×4×4 wavevectors, with the long-ranged forces of the Born charges. A mode's diffusivity sums its couplings to the others by the heat flux, and we gave that sum's delta function a Gaussian's standard deviation of 1 meV, which is four spacings of the lower half of the modes. The modes have Bose–Einstein statistics, and the structure is frozen at every temperature. Anharmonicity, the long free paths of sound waves, any electrons' heat and a film's interfaces are left out.", "known_error": "It usually reads low, and it failed its check on films. For about 55 bulk oxide glasses at room temperature, it gave a median 0.8 of the measured value, and 0.65 to 1.1 for eight in ten. About a quarter of those were measured as diffusivities, which we multiplied by our own heat capacities. For 19 oxide and nitride films the median was 0.8 too, but that range was 0.5 to 1.6, and it predicted the changes between one laboratory's films no better than assuming none. In–Zn and In–Ga–Zn oxides read 0.45 to 0.75, and no oxide of Hf or Zr could be checked. Other temperatures are nearly unchecked, and the cold values can be much lower still, as Si₃N₄'s was at 100 K.", "at_300_k_w_per_m_k": 0.685, "along_x_y_and_z_at_300_k_w_per_m_k": [0.717, 0.648, 0.69], "by_temperature_w_per_m_k": {"100 K": 0.405, "150 K": 0.52, "200 K": 0.597, "250 K": 0.649, "300 K": 0.685, "400 K": 0.728, "500 K": 0.752, "600 K": 0.765}}, "dielectric_response": {"method": "Perturbation theory in r²SCAN+rVV10 by our DFT code, on a shifted 2×2×2 mesh, with the ions' part from the harmonic modes at Γ. One soft mode can dominate that part in a cell.", "known_error": "These weren't themselves checked against measurements. In 356 oxide cells both constants were a median 2% above those of a method in VASP, whose static constant erred by about 25% against measured oxides. That one was 1.6 to 1.8 times too high for five of nine films with much La or Zr, and only 0.4 to 0.6 of the four highest measured constants, those of Nb₂O₅, SrTa₂O₆, LaLuO₃ and a bismuth borate.", "electronic_dielectric_constant": 3.98, "static_dielectric_constant": 12.3, "mean_born_charges_e": {"Al": 2.64, "In": 3.13, "O": -2.04, "Zn": 2.07}}, "run_times": ["r²SCAN+rVV10 relaxation, perturbation theory with a field and Allen–Feldman sums in our DFT code (99 atoms): 674 s on 16 vCPUs (AMD EPYC)."]}